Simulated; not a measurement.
{"material": "amorphous BaO on InGaAs₂", "family": "amorphous insulators on silicon, germanium and other cubic channels", "design": {"channel": "InGaAs2", "host": "Ba", "guest": null, "share": 0.3, "nitrogen": 0}, "what": "one periodic stack of amorphous BaO and InGaAs₂(001), with two interfaces", "formula": "Ba61Ga24In24As40O73", "method": "A stack is periodic, with two abrupt interfaces on InGaAs₂(001), and has no native oxide, interlayer, hydrogen or fixed charge. Both of the channel's faces end in Ga and In. The insulator has just enough extra anions to take the electrons of the faces' cut bonds. The channel is an unstrained, ordered cell of eight atoms, and not a random alloy. The insulator was melted and quenched between the faces by the learned potential PET-MAD, with every mass set to 25 u, under restraints that keep the channel whole, its back bonds free of anions, the anions apart and the film unpolarised. Then r²SCAN relaxed it for up to about eight steps at one k-point, with the channel's inner planes held, and lined up the two sides by the potentials at their atoms. The insulator's edges are medians over 6 cells of the glass alone, which PET-MAD quenched and r²SCAN relaxed. They are from PBE0 with 1/ε∞ of exact exchange, in one snapshot of PET-MAD's zero-point and 300 K vibrations. The channel's edges are HSE06's at r²SCAN's lattice, with the valence edge raised as spin–orbit coupling raises r²SCAN's. The code is our DFT code, but for the channel's lattice and spin–orbit shift and the glass's ε∞, which are VASP's.", "check_against_measurements": {"summary": "This method failed its check, against internal photoemission from one group on 12 channels and photoemission from seven groups on silicon. Between channels, a change in the insulator's conduction edge over the channel's valence edge was 0.68 eV off (root mean square), where 0.5 was allowed and predicting no change gives 0.70. A change of insulator was 0.69 eV off for electrons, against 0.64, and 0.87 for holes, against 0.92. Without silica, both were about twice as far off as predicting no change. Against internal photoemission, the conduction edges of insulators other than silica lay 0.5 eV too low on silicon, on average, and 0.5 eV too high on germanium. Barriers for holes were 0.7 eV too high on average, and Al₂O₃'s and HfO₂'s on silicon 0.9 to 2.3 eV too high. Nine of the alloy channels weren't compared, SiGe among them. The channel's gap, which the barrier for electrons subtracts, is unchecked, as are the density, the permittivity and the bonds.", "properties": {}}, "caveats": ["The potential feels no long-range field, and it sets where the ions near the interface end up, and so the interface's dipole. Melting eight pairs again in r²SCAN moved their mean barriers by up to 0.7 eV, and the standard errors leave that out.", "A stack has a gap if r²SCAN gives it over 0.3 eV at its one k-point. The others are averaged in, and the mean is unsound if they are the majority.", "By our own rule, a cell is partly crystallised if its cations' strongest Bragg peak is over half a perfect crystal's. Glassy ones have 0.15 to 0.4 of it, and some lie between.", "The hybrid's gaps of these glasses can miss those of real films by about 2 eV either way. Silica's is 9.9 eV against a measured 8.9 (Afanas'ev and Stesmans, 2000)."], "this_stack": {"electron_barrier_ev": 1.76, "hole_barrier_ev": 1.416, "r2scan_gap_at_one_k_point_ev": 1.228}, "mean_of_all_stacks": {"electron_barrier_ev": 1.873, "hole_barrier_ev": 1.303, "percent_with_a_gap": 100.0}, "partly_crystallised": false, "strongest_bragg_peak_of_the_cations": 0.364, "mean_atom_of_the_channel_faces": {"bonds_to_insulator_anions": 1.938, "bonds_to_insulator_cations": 0.0, "bonds_along_the_face": 0.0, "share_with_under_four_bonds": 0.125}, "largest_force_left_ev_angstrom": 0.327, "quench_ps": 13.8, "structure_from_learned_potential": {"lattice_angstrom": [[11.782, 0.0, 0.0], [0.0, 11.782, 0.0], [0.0, 0.0, 41.716]], "sites_fractional": [["Ga", 0.0074, 0.0012, 0.3471], ["In", 0.2451, 0.2425, 0.3558], ["Ga", 0.0215, 0.5148, 0.3513], ["In", 0.2438, 0.7346, 0.3501], ["Ga", 0.5365, 0.0382, 0.3533], ["In", 0.7096, 0.1917, 0.3548], ["Ga", 0.4828, 0.4768, 0.3491], ["In", 0.7884, 0.7964, 0.3532], ["As", 0.115, 0.3682, 0.3182], ["As", 0.3869, 0.1271, 0.3189], ["As", 0.1226, 0.8707, 0.3149], ["As", 0.3899, 0.6242, 0.3154], ["As", 0.6241, 0.3661, 0.3189], ["As", 0.8817, 0.1294, 0.3175], ["As", 0.6162, 0.8778, 0.3201], ["As", 0.8878, 0.6334, 0.3183], ["Ga", 0.9976, 0.2509, 0.2824], ["In", 0.2559, 0.0034, 0.2826], ["Ga", 0.0013, 0.7492, 0.2814], ["In", 0.2486, 0.497, 0.2827], ["Ga", 0.4998, 0.2526, 0.2832], ["In", 0.75, 0.0009, 0.2824], ["Ga", 0.5032, 0.7519, 0.2822], ["In", 0.7516, 0.5015, 0.2838], ["As", 0.1151, 0.125, 0.2471], ["As", 0.385, 0.375, 0.2471], ["As", 0.1151, 0.625, 0.2471], ["As", 0.385, 0.875, 0.2471], ["As", 0.6151, 0.125, 0.2471], ["As", 0.885, 0.375, 0.2471], ["As", 0.6151, 0.625, 0.2471], ["As", 0.885, 0.875, 0.2471], ["Ga", 0.0, 0.0, 0.2118], ["In", 0.25, 0.25, 0.2118], ["Ga", 0.0, 0.5, 0.2118], ["In", 0.25, 0.75, 0.2118], ["Ga", 0.5, 0.0, 0.2118], ["In", 0.75, 0.25, 0.2118], ["Ga", 0.5, 0.5, 0.2118], ["In", 0.75, 0.75, 0.2118], ["As", 0.1151, 0.375, 0.1765], ["As", 0.385, 0.125, 0.1765], ["As", 0.1151, 0.875, 0.1765], ["As", 0.385, 0.625, 0.1765], ["As", 0.6151, 0.375, 0.1765], ["As", 0.885, 0.125, 0.1765], ["As", 0.6151, 0.875, 0.1765], ["As", 0.885, 0.625, 0.1765], ["Ga", 0.0, 0.25, 0.1412], ["In", 0.25, 0.0, 0.1412], ["Ga", 0.0, 0.75, 0.1412], ["In", 0.25, 0.5, 0.1412], ["Ga", 0.5, 0.25, 0.1412], ["In", 0.75, 0.0, 0.1412], ["Ga", 0.5, 0.75, 0.1412], ["In", 0.75, 0.5, 0.1412], ["As", 0.1151, 0.125, 0.1059], ["As", 0.385, 0.375, 0.1059], ["As", 0.1151, 0.625, 0.1059], ["As", 0.385, 0.875, 0.1059], ["As", 0.6151, 0.125, 0.1059], ["As", 0.885, 0.375, 0.1059], ["As", 0.6151, 0.625, 0.1059], ["As", 0.885, 0.875, 0.1059], ["Ga", 0.9998, 0.0006, 0.0706], ["In", 0.2478, 0.2522, 0.0703], ["Ga", 0.999, 0.5001, 0.0703], ["In", 0.2476, 0.7522, 0.07], ["Ga", 0.5, 0.9981, 0.0717], ["In", 0.7493, 0.2514, 0.0704], ["Ga", 0.4966, 0.5026, 0.0711], ["In", 0.7517, 0.7499, 0.0709], ["As", 0.1115, 0.3748, 0.0333], ["As", 0.3834, 0.1195, 0.0364], ["As", 0.1114, 0.8763, 0.0336], ["As", 0.3801, 0.6233, 0.0342], ["As", 0.6079, 0.3758, 0.0364], ["As", 0.8877, 0.127, 0.0347], ["As", 0.6159, 0.8751, 0.0359], ["As", 0.8829, 0.6236, 0.0342], ["Ga", 0.0104, 0.2377, 0.9978], ["In", 0.2352, 0.0185, 0.0003], ["Ga", 0.0102, 0.7367, 0.999], ["In", 0.2356, 0.5095, 0.9981], ["Ga", 0.5052, 0.2382, 0.0028], ["In", 0.7344, 0.0199, 0.0023], ["Ga", 0.5143, 0.736, 0.0016], ["In", 0.7279, 0.5126, 0.002], ["Ba", 0.9911, 0.7284, 0.4067], ["O", 0.761, 0.9906, 0.9537], ["Ba", 0.7304, 0.5225, 0.8842], ["O", 0.1552, 0.969, 0.6745], ["Ba", 0.2376, 0.6926, 0.7933], ["Ba", 0.692, 0.9267, 0.6936], ["O", 0.6684, 0.6431, 0.5192], ["O", 0.1049, 0.0951, 0.3686], ["O", 0.5957, 0.336, 0.601], ["Ba", 0.309, 0.6834, 0.5807], ["Ba", 0.2398, 0.5617, 0.8851], ["O", 0.4461, 0.5875, 0.8915], ["O", 0.6637, 0.2147, 0.7614], ["Ba", 0.8521, 0.5277, 0.5088], ["O", 0.7447, 0.2608, 0.3989], ["O", 0.8094, 0.9407, 0.7444], ["Ba", 0.5174, 0.2026, 0.8673], ["O", 0.5316, 0.2606, 0.4626], ["O", 0.2085, 0.7714, 0.9007], ["Ba", 0.591, 0.2311, 0.5472], ["O", 0.3061, 0.7623, 0.395], ["Ba", 0.9814, 0.9986, 0.9468], ["O", 0.5115, 0.8061, 0.4589], ["Ba", 0.6371, 0.0144, 0.7789], ["O", 0.708, 0.7502, 0.8957], ["Ba", 0.9184, 0.8512, 0.789], ["O", 0.8949, 0.7867, 0.4984], ["O", 0.7549, 0.7284, 0.3975], ["Ba", 0.7367, 0.7645, 0.9525], ["O", 0.4424, 0.2709, 0.9642], ["O", 0.9579, 0.7838, 0.96], ["O", 0.6258, 0.3294, 0.9019], ["Ba", 0.4932, 0.9502, 0.5965], ["Ba", 0.7666, 0.2903, 0.8061], ["Ba", 0.2118, 0.2344, 0.4687], ["O", 0.1575, 0.162, 0.7356], ["O", 0.2312, 0.2433, 0.5292], ["O", 0.4352, 0.5309, 0.5401], ["O", 0.064, 0.7364, 0.6087], ["O", 0.2476, 0.7436, 0.5227], ["Ba", 0.7287, 0.7379, 0.4638], ["O", 0.6049, 0.6235, 0.9854], ["O", 0.6777, 0.1259, 0.8369], ["Ba", 0.5007, 0.0166, 0.9499], ["Ba", 0.4826, 0.755, 0.5211], ["O", 0.5164, 0.5401, 0.388], ["Ba", 0.9318, 0.1872, 0.5408], ["Ba", 0.2063, 0.7808, 0.65], ["Ba", 0.5988, 0.2168, 0.707], ["O", 0.2615, 0.4831, 0.9492], ["Ba", 0.0316, 0.5365, 0.6053], ["Ba", 0.5187, 0.0266, 0.4722], ["Ba", 0.3488, 0.8442, 0.7303], ["Ba", 0.7626, 0.2458, 0.4654], ["Ba", 0.6749, 0.6577, 0.7891], ["O", 0.7215, 0.1002, 0.6675], ["Ba", 0.0501, 0.6409, 0.7298], ["Ba", 0.1604, 0.2943, 0.7791], ["O", 0.2594, 0.6747, 0.7023], ["Ba", 0.7427, 0.2602, 0.9465], ["O", 0.8928, 0.6546, 0.7729], ["Ba", 0.3601, 0.518, 0.7271], ["O", 0.2722, 0.9887, 0.952], ["Ba", 0.41, 0.3702, 0.6333], ["O", 0.2422, 0.5034, 0.61], ["O", 0.3121, 0.5287, 0.4631], ["Ba", 0.4872, 0.2437, 0.4062], ["Ba", 0.9838, 0.2516, 0.4008], ["Ba", 0.5392, 0.4725, 0.4822], ["Ba", 0.1855, 0.3064, 0.5843], ["O", 0.9577, 0.5309, 0.8907], ["O", 0.9191, 0.9007, 0.3701], ["Ba", 0.9659, 0.5203, 0.8188], ["O", 0.2118, 0.2014, 0.8867], ["O", 0.4757, 0.9989, 0.8905], ["Ba", 0.5215, 0.7731, 0.3987], ["Ba", 0.0124, 0.2183, 0.8719], ["O", 0.1199, 0.6364, 0.9862], ["Ba", 0.7401, 0.4951, 0.3964], ["O", 0.0381, 0.5391, 0.547], ["O", 0.9741, 0.9989, 0.8863], ["O", 0.1153, 0.6604, 0.8394], ["O", 0.7182, 0.8434, 0.8184], ["O", 0.419, 0.3383, 0.6931], ["Ba", 0.9758, 0.977, 0.4742], ["Ba", 0.2393, 0.2574, 0.9442], ["Ba", 0.3029, 0.1422, 0.6904], ["O", 0.5059, 0.004, 0.7158], ["Ba", 0.5174, 0.7746, 0.8754], ["Ba", 0.2541, 0.9877, 0.8892], ["O", 0.5198, 0.7474, 0.5866], ["Ba", 0.2701, 0.7611, 0.9553], ["O", 0.2913, 0.0328, 0.4694], ["O", 0.7661, 0.4781, 0.9549], ["O", 0.2922, 0.9041, 0.5986], ["O", 0.7408, 0.3468, 0.5211], ["O", 0.1716, 0.5103, 0.7644], ["O", 0.7463, 0.0392, 0.4875], ["Ba", 0.004, 0.7519, 0.8834], ["Ba", 0.778, 0.215, 0.6197], ["Ba", 0.2736, 0.7644, 0.4624], ["O", 0.7383, 0.5172, 0.4544], ["O", 0.7408, 0.5014, 0.8253], ["O", 0.4777, 0.0104, 0.393], ["O", 0.9937, 0.2062, 0.4589], ["O", 0.965, 0.2798, 0.9574], ["O", 0.9954, 0.2936, 0.8161], ["Ba", 0.1302, 0.038, 0.6166], ["O", 0.9588, 0.4663, 0.3882], ["Ba", 0.0353, 0.0027, 0.7226], ["O", 0.4436, 0.6911, 0.7632], ["Ba", 0.9832, 0.5011, 0.9483], ["Ba", 0.239, 0.4955, 0.5187], ["Ba", 0.2615, 0.0211, 0.5311], ["Ba", 0.7433, 0.928, 0.5364], ["Ba", 0.0437, 0.777, 0.5441], ["O", 0.5044, 0.9766, 0.535], ["Ba", 0.2883, 0.5083, 0.405], ["O", 0.1185, 0.8234, 0.7559], ["O", 0.7453, 0.104, 0.5699], ["Ba", 0.7537, 0.9594, 0.8684], ["O", 0.2463, 0.2481, 0.4054], ["O", 0.1307, 0.6126, 0.3673], ["Ba", 0.5011, 0.4766, 0.9408], ["O", 0.0422, 0.0013, 0.5341], ["O", 0.101, 0.8574, 0.4368], ["O", 0.6265, 0.1514, 0.9895], ["Ba", 0.6071, 0.5501, 0.5723], ["O", 0.4823, 0.8084, 0.964], ["O", 0.1188, 0.1362, 0.9845], ["O", 0.3751, 0.3737, 0.3615], ["O", 0.9925, 0.2305, 0.5965], ["Ba", 0.2447, 0.99, 0.4082], ["O", 0.2825, 0.1905, 0.6289]]}, "structure_after_r2scan": {"lattice_angstrom": [[11.782, 0.0, 0.0], [0.0, 11.782, 0.0], [0.0, 0.0, 41.716]], "sites_fractional": [["Ga", 0.0116, 0.9968, 0.3489], ["In", 0.2405, 0.2435, 0.3583], ["Ga", 0.0187, 0.5133, 0.3526], ["In", 0.2394, 0.7302, 0.3531], ["Ga", 0.4951, 0.0025, 0.3463], ["In", 0.7512, 0.2432, 0.3504], ["Ga", 0.4786, 0.4772, 0.3515], ["In", 0.7888, 0.795, 0.3561], ["As", 0.1152, 0.3688, 0.3187], ["As", 0.3781, 0.1336, 0.3173], ["As", 0.1232, 0.8666, 0.3159], ["As", 0.3866, 0.6231, 0.317], ["As", 0.6177, 0.3737, 0.3172], ["As", 0.8886, 0.1243, 0.3162], ["As", 0.6182, 0.8684, 0.3192], ["As", 0.8876, 0.6358, 0.3193], ["Ga", 0.0013, 0.2533, 0.2818], ["In", 0.2518, 0.9997, 0.2822], ["Ga", 0.0012, 0.7492, 0.2819], ["In", 0.2481, 0.497, 0.2833], ["Ga", 0.501, 0.2516, 0.2817], ["In", 0.7479, 0.9995, 0.2821], ["Ga", 0.4977, 0.7465, 0.2818], ["In", 0.7553, 0.5059, 0.2835], ["As", 0.1151, 0.125, 0.2471], ["As", 0.385, 0.375, 0.2471], ["As", 0.1151, 0.625, 0.2471], ["As", 0.385, 0.875, 0.2471], ["As", 0.6151, 0.125, 0.2471], ["As", 0.885, 0.375, 0.2471], ["As", 0.6151, 0.625, 0.2471], ["As", 0.885, 0.875, 0.2471], ["Ga", 0.0, 0.0, 0.2118], ["In", 0.25, 0.25, 0.2118], ["Ga", 0.0, 0.5, 0.2118], ["In", 0.25, 0.75, 0.2118], ["Ga", 0.5, 0.0, 0.2118], ["In", 0.75, 0.25, 0.2118], ["Ga", 0.5, 0.5, 0.2118], ["In", 0.75, 0.75, 0.2118], ["As", 0.1151, 0.375, 0.1765], ["As", 0.385, 0.125, 0.1765], ["As", 0.1151, 0.875, 0.1765], ["As", 0.385, 0.625, 0.1765], ["As", 0.6151, 0.375, 0.1765], ["As", 0.885, 0.125, 0.1765], ["As", 0.6151, 0.875, 0.1765], ["As", 0.885, 0.625, 0.1765], ["Ga", 0.0, 0.25, 0.1412], ["In", 0.25, 0.0, 0.1412], ["Ga", 0.0, 0.75, 0.1412], ["In", 0.25, 0.5, 0.1412], ["Ga", 0.5, 0.25, 0.1412], ["In", 0.75, 0.0, 0.1412], ["Ga", 0.5, 0.75, 0.1412], ["In", 0.75, 0.5, 0.1412], ["As", 0.1151, 0.125, 0.1059], ["As", 0.385, 0.375, 0.1059], ["As", 0.1151, 0.625, 0.1059], ["As", 0.385, 0.875, 0.1059], ["As", 0.6151, 0.125, 0.1059], ["As", 0.885, 0.375, 0.1059], ["As", 0.6151, 0.625, 0.1059], ["As", 0.885, 0.875, 0.1059], ["Ga", 0.9994, 0.0011, 0.0709], ["In", 0.2502, 0.2494, 0.07], ["Ga", 0.9996, 0.4986, 0.0706], ["In", 0.2478, 0.7517, 0.0701], ["Ga", 0.5007, 0.9979, 0.0716], ["In", 0.7491, 0.2515, 0.0705], ["Ga", 0.4968, 0.5026, 0.0713], ["In", 0.7542, 0.7479, 0.071], ["As", 0.1123, 0.3739, 0.0342], ["As", 0.3839, 0.1169, 0.0359], ["As", 0.1116, 0.8779, 0.035], ["As", 0.3805, 0.6228, 0.0352], ["As", 0.6084, 0.3765, 0.037], ["As", 0.8864, 0.1264, 0.0354], ["As", 0.6217, 0.8783, 0.0372], ["As", 0.884, 0.6197, 0.0348], ["Ga", 0.0098, 0.2363, 0.9987], ["In", 0.2338, 0.0149, 0.9994], ["Ga", 0.0118, 0.7387, 0.0008], ["In", 0.2328, 0.5128, 0.9992], ["Ga", 0.5054, 0.2405, 0.0031], ["In", 0.7328, 0.0245, 0.0012], ["Ga", 0.5159, 0.7397, 0.0046], ["In", 0.7249, 0.5143, 0.0016], ["Ba", 0.9893, 0.7284, 0.4113], ["O", 0.7608, 0.9949, 0.9531], ["Ba", 0.7433, 0.525, 0.8844], ["O", 0.1895, 0.9798, 0.6812], ["Ba", 0.252, 0.7104, 0.7965], ["Ba", 0.7187, 0.9437, 0.6949], ["O", 0.6649, 0.6407, 0.5229], ["O", 0.1081, 0.0945, 0.369], ["O", 0.6282, 0.3493, 0.6071], ["Ba", 0.311, 0.669, 0.5858], ["Ba", 0.21, 0.5754, 0.8838], ["O", 0.415, 0.6281, 0.8993], ["O", 0.6842, 0.2264, 0.7659], ["Ba", 0.8563, 0.5317, 0.5131], ["O", 0.7331, 0.2559, 0.3977], ["O", 0.8287, 0.9524, 0.7452], ["Ba", 0.5049, 0.1997, 0.8689], ["O", 0.5334, 0.2529, 0.4625], ["O", 0.1677, 0.7796, 0.9046], ["Ba", 0.6154, 0.2308, 0.5559], ["O", 0.3042, 0.7695, 0.3965], ["Ba", 0.9842, 0.9907, 0.9467], ["O", 0.5038, 0.8097, 0.4634], ["Ba", 0.6498, 0.0233, 0.7784], ["O", 0.7124, 0.7467, 0.8952], ["Ba", 0.9339, 0.8575, 0.7888], ["O", 0.9016, 0.7694, 0.5012], ["O", 0.7536, 0.7313, 0.4002], ["Ba", 0.7268, 0.7696, 0.9526], ["O", 0.4378, 0.2784, 0.9658], ["O", 0.9411, 0.7837, 0.9644], ["O", 0.6113, 0.343, 0.9022], ["Ba", 0.4853, 0.95, 0.6015], ["Ba", 0.773, 0.2975, 0.812], ["Ba", 0.2193, 0.2257, 0.4737], ["O", 0.1884, 0.1735, 0.7402], ["O", 0.2012, 0.2153, 0.5323], ["O", 0.4309, 0.5228, 0.545], ["O", 0.0661, 0.7115, 0.6144], ["O", 0.2458, 0.7377, 0.5265], ["Ba", 0.7262, 0.7471, 0.4698], ["O", 0.6009, 0.6257, 0.9865], ["O", 0.6723, 0.1334, 0.8409], ["Ba", 0.494, 0.0191, 0.9487], ["Ba", 0.4856, 0.7558, 0.5276], ["O", 0.5178, 0.5409, 0.3895], ["Ba", 0.9738, 0.199, 0.5455], ["Ba", 0.205, 0.7888, 0.6514], ["Ba", 0.6385, 0.24, 0.7106], ["O", 0.2533, 0.4817, 0.9508], ["Ba", 0.044, 0.5043, 0.6097], ["Ba", 0.5178, 0.0279, 0.4815], ["Ba", 0.359, 0.8586, 0.7296], ["Ba", 0.7659, 0.235, 0.4702], ["Ba", 0.6856, 0.6712, 0.7874], ["O", 0.7679, 0.1222, 0.6733], ["Ba", 0.0715, 0.6544, 0.7293], ["Ba", 0.1749, 0.3123, 0.7812], ["O", 0.2768, 0.6873, 0.7027], ["Ba", 0.741, 0.2642, 0.9444], ["O", 0.9025, 0.663, 0.77], ["Ba", 0.3787, 0.5336, 0.7307], ["O", 0.2706, 0.9852, 0.9518], ["Ba", 0.4403, 0.3809, 0.6407], ["O", 0.2576, 0.4917, 0.6148], ["O", 0.3044, 0.5387, 0.4642], ["Ba", 0.5004, 0.2329, 0.4071], ["Ba", 0.9936, 0.2443, 0.406], ["Ba", 0.5498, 0.4679, 0.4886], ["Ba", 0.248, 0.3047, 0.5849], ["O", 0.9697, 0.5331, 0.8925], ["O", 0.9184, 0.9016, 0.3717], ["Ba", 0.9717, 0.5316, 0.8148], ["O", 0.2283, 0.2, 0.8868], ["O", 0.4714, 0.984, 0.8896], ["Ba", 0.5197, 0.7689, 0.4045], ["Ba", 0.0263, 0.2247, 0.8722], ["O", 0.1265, 0.6467, 0.9868], ["Ba", 0.7371, 0.5014, 0.4016], ["O", 0.0418, 0.534, 0.5507], ["O", 0.9795, 0.0089, 0.8867], ["O", 0.1046, 0.6803, 0.8387], ["O", 0.7364, 0.8532, 0.8189], ["O", 0.4491, 0.3524, 0.6995], ["Ba", 0.9733, 0.9695, 0.479], ["Ba", 0.238, 0.2596, 0.9448], ["Ba", 0.3428, 0.1533, 0.6977], ["O", 0.5362, 0.0236, 0.7198], ["Ba", 0.5242, 0.7763, 0.8714], ["Ba", 0.2419, 0.9803, 0.8889], ["O", 0.5141, 0.7425, 0.5919], ["Ba", 0.2874, 0.746, 0.9505], ["O", 0.2914, 0.0241, 0.4724], ["O", 0.7642, 0.4808, 0.9548], ["O", 0.2816, 0.912, 0.5982], ["O", 0.7381, 0.348, 0.5211], ["O", 0.1862, 0.529, 0.7672], ["O", 0.7474, 0.0291, 0.4895], ["Ba", 0.9781, 0.7619, 0.8812], ["Ba", 0.8146, 0.2285, 0.6243], ["Ba", 0.2748, 0.7695, 0.4663], ["O", 0.7373, 0.5263, 0.4579], ["O", 0.7503, 0.5176, 0.8256], ["O", 0.4809, 0.0034, 0.3884], ["O", 0.9983, 0.2006, 0.4627], ["O", 0.9613, 0.2863, 0.9597], ["O", 0.0075, 0.3037, 0.8181], ["Ba", 0.1572, 0.0688, 0.6258], ["O", 0.9496, 0.4518, 0.3868], ["Ba", 0.056, 0.0226, 0.7256], ["O", 0.4531, 0.7064, 0.7666], ["Ba", 0.984, 0.5087, 0.9503], ["Ba", 0.2325, 0.5104, 0.5195], ["Ba", 0.2447, 0.9961, 0.5372], ["Ba", 0.7643, 0.9403, 0.5428], ["Ba", 0.041, 0.7642, 0.5523], ["O", 0.5218, 0.9792, 0.5421], ["Ba", 0.2828, 0.4972, 0.4084], ["O", 0.1413, 0.8343, 0.7576], ["O", 0.7781, 0.118, 0.5744], ["Ba", 0.7548, 0.9688, 0.8686], ["O", 0.2334, 0.2544, 0.4075], ["O", 0.1253, 0.6096, 0.3709], ["Ba", 0.4932, 0.4824, 0.9392], ["O", 0.0269, 0.9889, 0.5378], ["O", 0.0987, 0.8629, 0.4377], ["O", 0.6256, 0.1555, 0.9883], ["Ba", 0.612, 0.5512, 0.5772], ["O", 0.4841, 0.8214, 0.9689], ["O", 0.1159, 0.1339, 0.9848], ["O", 0.3803, 0.3656, 0.3638], ["O", 0.0432, 0.2505, 0.6019], ["Ba", 0.2423, 0.9894, 0.412], ["O", 0.3313, 0.191, 0.6332]]}, "definitions": "The barrier for holes is the channel's valence edge less the insulator's, and that for electrons is the insulator's conduction edge less the channel's. By our own rule, the glass's valence edge passes over one filled level for every 20 anions, which in oxides usually puts it 0.2 to 0.7 eV under the highest, and with nitrogen can put it further. Its conduction edge passes over up to as many empty levels that are spread over fewer than ten atoms.", "run_times": ["r²SCAN and HSE06 on the channel's crystal in our DFT code (8 atoms): 279 s on 16 vCPUs (AMD EPYC).", "melt, quench and vibrations of the glass with PET-MAD, 6 runs (88 atoms): 935 to 1,506 s each on 4 vCPUs (AMD EPYC).", "r²SCAN relaxation of the glass in our DFT code, 6 runs (88 atoms): 201 to 2,735 s each on 16 vCPUs (AMD EPYC, Intel Xeon).", "levels of the glass in our DFT code, once with HSE06 and twice with dielectric-dependent PBE0, 6 runs (88 atoms): 299 to 526 s each on 16 vCPUs (AMD EPYC, Intel Xeon).", "melt and quench of the insulator on the channel with PET-MAD, 10 runs (222 atoms): 567 to 1,236 s each on 16 vCPUs (AMD EPYC, Intel Xeon).", "r²SCAN relaxation of the stack in our DFT code, 10 runs (222 atoms): 486 to 791 s each on 16 vCPUs (AMD EPYC, Intel Xeon)."]}